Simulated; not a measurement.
{"formula": "NaLiB2N2H10", "space_group": "P-1", "property": "refractive index and optical absorption", "method": {"name": "r²SCAN+rVV10 by independent particles, moved to HSE06's gap, without excitons, local fields, phonons or spin–orbit coupling", "program": "dft", "known_error": "In our tests on 54 crystals with direct gaps over 1.2 eV, it missed the refractive index measured below the gap by 3% on average, while Abbe numbers were about a quarter too high, and absorption near the edge was often only half the measured."}, "notes": ["Coordinates of k are in the reciprocal axes of the conventional cell.", "The remaining notes are on the crystal's structure and ground state.", "The gap in r²SCAN+rVV10 is typically 20 to 30% too narrow, by our tests."], "caution": "The crystal's structure or ground state is in some doubt; see the notes after the results.", "structure": {"cell": {"a": 4.867, "b": 6.816, "c": 8.739, "alpha": 102.79, "beta": 102.88, "gamma": 102.53}, "sites": [["Na", "2i", 0.1581, 0.2684, 0.4799], ["Li", "2i", 0.4766, 0.0569, 0.8651], ["B", "2i", -0.0078, 0.8708, 0.2567], ["B", "2i", 0.3962, 0.6748, 0.7019], ["N", "2i", 0.1539, 0.7517, 0.1522], ["N", "2i", 0.5412, 0.7744, 0.8893], ["H", "2i", 0.0342, 0.9703, 0.7851], ["H", "2i", 0.1388, 0.5748, 0.6758], ["H", "2i", 0.14, 0.927, 0.4003], ["H", "2i", 0.2113, 0.6392, 0.2013], ["H", "2i", 0.0228, 0.6725, 0.0373], ["H", "2i", 0.2566, 0.2317, 0.7511], ["H", "2i", 0.2371, 0.1824, 0.0899], ["H", "2i", 0.4017, 0.812, 0.6303], ["H", "2i", 0.5002, 0.3387, 0.0534], ["H", "2i", 0.5257, 0.554, 0.642]], "relaxed_in": "r²SCAN+rVV10", "starting_structure": "a measured one from the Crystallography Open Database"}, "values": {"refractive_index_at_long_wavelengths": 1.56, "electronic_permittivity": 2.44, "refractive_index_at_589_nm": 1.58, "refractive_index_at_589_nm_by_polarisation": {"at 31° from c": 1.57, "at 52° from b": 1.58, "at 38° from a": 1.59}, "birefringence_at_long_wavelengths": 0.012, "birefringence_at_589_nm": 0.014, "abbe_number": 52, "onset_of_direct_absorption_at_1_per_μm_eV": 6.06, "onset_above_band_gap_eV": 0.53, "onset_of_direct_absorption_at_10_per_μm_eV": 7.25, "direct_absorption_at_589_nm_per_μm": 0, "efficiency_of_an_ideal_solar_cell_0.5_μm_thick_by_direct_absorption_percent": 0.0}, "ground_state": {"method": "r²SCAN+rVV10", "program": "dft", "energy_above_hull_meV_per_atom": 35, "magnetic_order": "none"}, "notes_on_the_results": {"notes": ["Every transition is moved up by 1.05 eV, which makes the least direct gap 5.81 eV, as in HSE06. The band gap in HSE06 is 5.53 eV, and without phonons nothing is absorbed between the two.", "The transition across r²SCAN+rVV10's least direct gap, at a point near k = (0.08, −0.17, 0.3), is weak: its Kane energy 2|p|²/m is 0.08 eV, as a mean over polarisations. The first transition at that point whose mean Kane energy is 1 eV or more lies 2.90 eV higher.", "Some polarisation reaches 1 per μm at 5.85 eV, and at 6.77 eV all of them do, a spread of 0.92 eV. The first polarisation lies at 34° from b and the last at 30° from c, 87° apart.", "Up to 13 eV, the mean ε₂, smoothed by 0.1 eV, has peaks of 3.2 at 10.0 eV and 3.6 at 11.3 eV.", "The onsets share the error of HSE06's gap. In our tests on crystals other than halides to which it gave 4 to 6 eV, HSE06 missed 14 measured band gaps by 0.4 eV on average, nearly always too narrow, and 28 edges of absorption by as much, either way.", "The remaining notes are on the crystal's structure and ground state.", "Its volume ends 9% smaller than in the measured structure from which it began, which is beyond the usual error.", "Learned potentials relaxed some other structures of this formula and put them higher, and DFT didn't calculate them, so one may still be lower."]}, "run_times": {"this_property": ["HSE06 single point with band energies (32 atoms, 24 k-points, bands at 4 k-points): 15 s on 16 vCPUs (AMD EPYC).", "r²SCAN+rVV10 single point with independent-particle optics, 2 runs (32 atoms, 72 k-points): 17 s (1 k-point for the optics, 50 empty bands) and 1.9 min (70 empty bands, k·p interpolation between the k-points) on 16 vCPUs (AMD EPYC).", "Together these used 39 vCPU-minutes."]}}